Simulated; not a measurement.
{"formula": "La2Pt4GaSb3", "space_group": "P-4m2", "property": "Mössbauer parameters", "of": {"nucleus": "121Sb"}, "method": {"name": "r²SCAN", "program": "dft", "known_error": "In our tests its isomer shifts missed 16 measured ones by 0.5 mm/s on average, and its quadrupole couplings missed 83 measured ones of various elements, three of them Sb's, by 10% in the median."}, "notes": ["The parameters are for atoms at rest. Velocities are for the γ ray of 37.13 keV. The coupling is eQVzz, for the ground level's tabulated quadrupole moment Q of −543 mb (Stone, IAEA, INDC(NDS)-0833, 2021). A site's number counts its element's sites in the structure's order.", "The isomer shift is against InSb, from the density at the nucleus by a straight line that is fitted to the measured shifts of 16 sites. In our tests that line put InSb itself at +0.47 mm/s, and not at zero. How well it ranks similar crystals hasn't been tested.", "Spin–orbit coupling is left out, which can move the gradients at and beside Pt and Sb. In our tests it moved some heavy elements' by next to nothing, and Bi's in Bi₂Se₃ by over half.", "Where the asymmetry is near 1, the signs and Vzz's axis say little."], "values": {"sites": {"Sb1": {"isomer_shift_mm_per_s": 1.97, "quadrupole_coupling_mm_per_s": 4.3, "Vzz_1e21_V_per_m2": -9.81, "asymmetry": 0, "Vzz_axis": "along c"}, "Sb2": {"isomer_shift_mm_per_s": 2.03, "quadrupole_coupling_mm_per_s": 1.41, "Vzz_1e21_V_per_m2": -3.22, "asymmetry": 0.89, "Vzz_axis": "at right angles to c"}}, "mean_isomer_shift_mm_per_s": 2.01}, "structure": {"cell": {"a": 4.568, "c": 10.523}, "sites": [["La", "2g", 0, 0.5, 0.2472], ["Pt", "1a", 0, 0, 0], ["Pt", "1b", 0.5, 0.5, 0], ["Pt", "2g", 0, 0.5, 0.619], ["Ga", "1c", 0.5, 0.5, 0.5], ["Sb", "1d", 0, 0, 0.5], ["Sb", "2g", 0, 0.5, 0.8671]], "relaxed_in": "r²SCAN", "starting_structure": "a calculated one from the Alexandria database"}, "ground_state": {"method": "r²SCAN", "program": "dft", "energy_above_hull_meV_per_atom": 21, "magnetic_order": "none"}, "notes_on_the_results": {"notes": ["By Löwdin's projections, Sb1's valence shell holds 1.49 s and 3.36 p electrons, of which the p orbital along the axis of Vzz holds 1.22 electrons, and the two across it 1.07 each on average; Sb2's valence shell holds 1.54 s and 3.50 p electrons, of which the p orbital along the axis of Vzz holds 1.19 electrons, and the two across it 1.15 each on average. These counts move charge from anions to cations, so they compare only between sites with like neighbours, and to about 0.03 electron. In our tests an imbalance of under 0.2 electron followed the gradient poorly. In a few test crystals an s electron was worth about −19 mm/s of shift, and a p electron +1."]}, "run_times": {"this_property": ["r²SCAN single point with electric field gradients (10 atoms, 1,800 k-points): 36 s on 16 vCPUs (Intel Xeon).", "r²SCAN single point with electric field gradients (10 atoms, 800 k-points): 63 s on 4 vCPUs (Intel Xeon).", "r²SCAN single point (10 atoms, 384 k-points): 49 s on 4 vCPUs (Intel Xeon).", "Together these used 17 vCPU-minutes."]}}